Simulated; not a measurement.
{"material": "WSeTe on PdSe₂", "family": "stacked monolayers of transition-metal dichalcogenides", "design": {"first": "PdSe2", "second": "WSeTe"}, "what": "The band offsets of one monolayer on another. The barrier for an electron is the second sheet's conduction edge less the first's, and for a hole the first's valence edge less the second's. Where a sheet's two faces are of different elements, the one named last faces the other sheet. A polar sheet's free structure may be given either way up. No sheet's stability was tested. Structures are Cartesian, in Å.", "method": "Each free sheet is relaxed in r²SCAN+rVV10 within its structure type, after a rough relaxation in PBEsol. Its band edges against the vacuum are HSE06's, with r²SCAN's shift by spin–orbit coupling. A slightly strained common cell, relaxed in r²SCAN+rVV10, adds the dipole that joining makes. It stands for a twisted or incommensurate stack, on which the spacing and binding depend. The sheets' mixing of states and screening of each other are left out, as are excitons, and an alloy is one ordered cell. All is in VASP, without spin polarisation.", "check_against_measurements": {"summary": "Five measured barriers for electrons, all between dichalcogenides of Mo, W or Pt, were missed by 0.07 eV on average, and the difference between two that share a sheet by 0.13 eV, against 0.29 for predicting no change. Three are differences of excitons' energies that neglect their binding, so are probably too small (Baranowski 2017, Catanzaro 2023, Zhao 2024), one is converted from a valence offset (Li 2021, with Goryca 2019's gaps), and the only one from tunnelling spectra was missed by 0.26 eV (Zhang 2025). No polar sheet, no sheet of Zr, Hf or Pd, and no gap or binding energy was checked.", "properties": {"barrier for electrons": {"bar": "missed, with only five measured junctions and four independent changes, where it asks for six of each (their error in a change was 0.13 eV, against 0.29 for predicting none)", "least_change_taken_as_resolved": "0.3 eV"}}, "failed": {"barrier for holes": "an error in a change of 1.12 eV, against a bar of 0.35 and 1.07 for predicting no change, mostly through three doubtful measurements among nine"}}, "first": {"name": "PdSe2", "formula": "PdSe2", "structure_type": "pentagons, like PdSe₂", "edges_against_the_facing_vacuum_eV": {"r2SCAN": {"valence": -5.602, "conduction": -3.962}, "HSE06": {"valence": -6.01, "conduction": -3.734}, "HSE06_with_spin_orbit_shift": {"valence": -6.001, "conduction": -3.749}}, "edges_in_this_cell's_zone": ["0.42 Å⁻¹ from Γ", "0.58 Å⁻¹ from Γ"], "gap_eV": 2.252, "least_direct_gap_eV": 2.351, "vacuum_rise_from_far_to_facing_side_eV": 0.0, "before_relaxing": {"symbols": ["Pd", "Pd", "Se", "Se", "Se", "Se"], "cell": [[5.7498, 0.0, 0.0], [0.0, 5.8793, 0.0], [0.0, 0.0, 15.3986]], "positions": [[0.0, 0.0, 7.6993], [2.8749, 2.93965, 7.6993], [2.242422, -0.67612, 7.0], [-2.242422, 0.67612, 8.3986], [0.632478, 2.26353, 7.0], [-0.632478, -2.26353, 8.3986]]}, "relaxed": {"symbols": ["Pd", "Pd", "Se", "Se", "Se", "Se"], "cell": [[5.646176, 0.0, 0.0], [0.0, 5.847984, 0.0], [0.0, 0.0, 15.520992]], "positions": [[0.0, 0.0, 7.760496], [2.823088, 2.923992, 7.760496], [2.21653, 5.15414, 7.0], [3.429645, 0.693845, 8.520992], [0.606557, 2.230148, 7.0], [5.039618, 3.617837, 8.520992]]}}, "second": {"name": "WSeTe", "formula": "WTeSe", "structure_type": "trigonal prisms, like MoS₂", "edges_against_the_facing_vacuum_eV": {"r2SCAN": {"valence": -4.731, "conduction": -3.255}, "HSE06": {"valence": -4.903, "conduction": -3.104}, "HSE06_with_spin_orbit_shift": {"valence": -4.648, "conduction": -3.154}}, "edges_in_this_cell's_zone": ["K", "K"], "gap_eV": 1.493, "least_direct_gap_eV": 1.493, "vacuum_rise_from_far_to_facing_side_eV": -0.772, "before_relaxing": {"symbols": ["Se", "W", "Te"], "cell": [[3.3667, 0.0, 0.0], [-1.68335, 2.915648, 0.0], [0.0, 0.0, 17.626594]], "positions": [[-0.0, 1.943765, 7.0], [0.0, 0.0, 8.681272], [-0.0, 1.943765, 10.626594]]}, "relaxed": {"symbols": ["Se", "W", "Te"], "cell": [[3.420132, 0.0, 0.0], [-1.710066, 2.961921, 0.0], [0.0, 0.0, 17.471381]], "positions": [[-0.0, 1.974614, 7.0], [-0.0, 0.0, 8.614194], [-0.0, 1.974614, 10.471381]]}}, "alignment": "type II, with electrons in PdSe₂ and holes in WSeTe, 1.07 eV apart", "barriers_from_first_into_second_eV": {"electron": 0.418, "hole": -1.177}, "stack": {"principal_strains": [[0.0275, -0.0268], [0.0291, -0.0254]], "spacing_A": 3.515, "rigid_binding_meV_per_A2": 16.41, "rise_of_second_sheet_by_the_dipole_eV": -0.176, "before_relaxing": {"symbols": ["Pd", "Pd", "Se", "Se", "Se", "Se", "Pd", "Pd", "Se", "Se", "Se", "Se", "Pd", "Pd", "Se", "Se", "Se", "Se", "Pd", "Pd", "Se", "Se", "Se", "Se", "Se", "W", "Te", "Se", "W", "Te", "Se", "W", "Te", "Se", "W", "Te", "Se", "W", "Te", "Se", "W", "Te", "Se", "W", "Te", "Se", "W", "Te", "Se", "W", "Te", "Se", "W", "Te", "Se", "W", "Te", "Se", "W", "Te", "Se", "W", "Te"], "cell": [[12.017916, 0.0, 0.0], [-6.008958, 10.99013, 0.0], [0.0, 0.0, 22.421373]], "positions": [[-0.0, 5.495065, 7.760496], [3.004479, 2.747532, 7.760496], [5.296015, 3.337857, 7.0], [0.712944, 2.157209, 8.520992], [2.291536, 4.904741, 7.0], [3.717423, 0.590324, 8.520992], [6.008958, 5.495065, 7.760496], [9.013437, 2.747532, 7.760496], [-0.712943, 3.337857, 7.0], [6.721902, 2.157209, 8.520992], [8.300494, 4.904741, 7.0], [9.726381, 0.590324, 8.520992], [0.0, 0.0, 7.760496], [-3.004479, 8.242597, 7.760496], [-0.712943, 8.832922, 7.0], [6.721902, 7.652274, 8.520992], [-3.717422, 10.399806, 7.0], [-2.291535, 6.085389, 8.520992], [6.008958, 0.0, 7.760496], [3.004479, 8.242597, 7.760496], [5.296015, 8.832922, 7.0], [0.712944, 7.652274, 8.520992], [2.291536, 10.399806, 7.0], [3.717423, 6.085389, 8.520992], [8.630095, 1.297193, 15.421373], [10.016778, 2.706184, 13.807179], [8.630095, 1.297193, 11.949992], [6.318958, 3.833377, 15.421373], [7.70564, 5.242368, 13.807179], [6.318958, 3.833377, 11.949992], [5.394503, 0.451798, 15.421373], [6.781185, 1.860789, 13.807179], [5.394503, 0.451798, 11.949992], [4.00782, 6.36956, 15.421373], [5.394503, 7.778551, 13.807179], [4.00782, 6.36956, 11.949992], [3.083365, 2.987982, 15.421373], [4.470048, 4.396973, 13.807179], [3.083365, 2.987982, 11.949992], [-3.850048, 10.596533, 15.421373], [3.545593, 1.015395, 13.807179], [-3.850048, 10.596533, 11.949992], [1.696682, 8.905744, 15.421373], [3.083365, 10.314735, 13.807179], [1.696682, 8.905744, 11.949992], [0.772227, 5.524166, 15.421373], [2.15891, 6.933157, 13.807179], [0.772227, 5.524166, 11.949992], [-0.152228, 2.142587, 15.421373], [1.234455, 3.551578, 13.807179], [-0.152228, 2.142587, 11.949992], [4.932275, 9.751139, 15.421373], [0.31, 0.17, 13.807179], [4.932275, 9.751139, 11.949992], [-1.53891, 8.06035, 15.421373], [-0.152228, 9.469341, 13.807179], [-1.53891, 8.06035, 11.949992], [9.55455, 4.678771, 15.421373], [-1.076683, 6.087762, 13.807179], [9.55455, 4.678771, 11.949992], [7.243413, 7.214955, 15.421373], [-3.38782, 8.623946, 13.807179], [7.243413, 7.214955, 11.949992]]}, "relaxed": {"symbols": ["Pd", "Pd", "Se", "Se", "Se", "Se", "Pd", "Pd", "Se", "Se", "Se", "Se", "Pd", "Pd", "Se", "Se", "Se", "Se", "Pd", "Pd", "Se", "Se", "Se", "Se", "Se", "W", "Te", "Se", "W", "Te", "Se", "W", "Te", "Se", "W", "Te", "Se", "W", "Te", "Se", "W", "Te", "Se", "W", "Te", "Se", "W", "Te", "Se", "W", "Te", "Se", "W", "Te", "Se", "W", "Te", "Se", "W", "Te", "Se", "W", "Te"], "cell": [[12.017916, 0.0, 0.0], [-6.008958, 10.99013, 0.0], [0.0, 0.0, 22.547115]], "positions": [[0.0012, 5.489845, 7.807411], [3.014654, 2.752318, 7.800243], [5.283674, 3.314449, 7.033288], [0.743906, 2.191017, 8.543189], [2.264951, 4.924407, 7.0], [3.739648, 0.562419, 8.565979], [6.011906, 5.493568, 7.817174], [9.019572, 2.749307, 7.815593], [-0.736438, 3.314511, 7.021076], [6.745673, 2.17774, 8.569519], [8.280238, 4.929016, 7.033583], [9.750984, 0.552791, 8.561219], [0.004731, -0.003228, 7.807664], [-3.004354, 8.250527, 7.811382], [-0.73431, 8.807678, 7.026129], [6.725336, 7.696473, 8.563038], [-3.735828, 10.427859, 7.029941], [-2.273601, 6.06603, 8.560745], [6.015556, -0.006231, 7.807893], [3.005892, 8.245019, 7.810129], [5.269792, 8.812104, 7.010112], [0.72678, 7.67775, 8.563326], [2.272379, 10.422367, 7.022613], [3.721911, 6.041292, 8.550243], [8.628883, 1.288875, 15.544307], [9.999894, 2.715843, 13.944123], [8.629258, 1.300248, 12.080928], [6.321153, 3.826864, 15.545152], [7.697389, 5.24714, 13.939383], [6.3237, 3.838162, 12.071339], [5.397264, 0.443434, 15.535301], [6.764692, 1.876178, 13.929118], [5.400196, 0.446945, 12.070156], [4.012141, 6.365696, 15.539023], [5.389303, 7.798058, 13.93532], [4.024164, 6.373738, 12.092049], [3.088382, 2.978744, 15.537389], [4.46038, 4.403959, 13.929987], [3.088273, 2.983524, 12.062453], [-3.843571, 10.592896, 15.541386], [3.531519, 1.024225, 13.921711], [-3.853687, 10.589132, 12.068384], [1.702406, 8.900365, 15.537282], [3.07674, 10.326266, 13.928067], [1.70814, 8.908009, 12.069777], [0.776858, 5.519637, 15.536542], [2.145029, 6.945761, 13.925195], [0.778086, 5.516235, 12.061464], [-0.143941, 2.137543, 15.544847], [1.226051, 3.563667, 13.926453], [-0.159326, 2.132638, 12.091704], [4.935575, 9.747522, 15.546396], [0.296342, 0.174641, 13.933809], [4.940109, 9.746491, 12.065179], [-1.530996, 8.053693, 15.539085], [-0.162726, 9.477318, 13.92374], [-1.536391, 8.056857, 12.064346], [-2.454122, 4.676396, 15.547115], [-1.087042, 6.097736, 13.922965], [-2.459928, 4.65915, 12.080397], [7.251943, 7.210585, 15.546452], [-3.394518, 8.63655, 13.931849], [7.258946, 7.20077, 12.090731]]}}, "run_times": ["r²SCAN+rVV10 relaxation of a free sheet in VASP, on 6×6 k-points (6 atoms): 1,271 s on 16 vCPUs (Intel Xeon).", "r²SCAN and HSE06 bands of a free sheet in VASP, on 8×8 k-points (6 atoms): 266 s on 16 vCPUs (AMD EPYC).", "r²SCAN bands of a free sheet with spin–orbit coupling in VASP, on 16×16 k-points (6 atoms): 505 s on 16 vCPUs (AMD EPYC).", "r²SCAN+rVV10 relaxation of a free sheet in VASP, on 9×9 k-points (3 atoms): 325 s on 16 vCPUs (Intel Xeon).", "r²SCAN and HSE06 bands of a free sheet in VASP, on 18×18 k-points (3 atoms): 241 s on 16 vCPUs (Intel Xeon).", "r²SCAN bands of a free sheet with spin–orbit coupling in VASP, on 36×36 k-points (3 atoms): 333 s on 16 vCPUs (AMD EPYC).", "r²SCAN+rVV10 search for the stack's spacing in VASP, on 2×2 k-points (63 atoms): 1,668 s on 60 vCPUs (AMD EPYC).", "r²SCAN+rVV10 relaxation of the stack in VASP, on 2×2 k-points (63 atoms): 1,601 s on 60 vCPUs (AMD EPYC).", "r²SCAN+rVV10 energy and dipole of the stack in VASP, on 2×2 k-points (63 atoms): 669 s on 60 vCPUs (AMD EPYC).", "r²SCAN+rVV10 energy and dipole of the stack's lower sheet in VASP, on 2×2 k-points (24 atoms): 458 s on 60 vCPUs (AMD EPYC).", "r²SCAN+rVV10 energy and dipole of the stack's upper sheet in VASP, on 2×2 k-points (39 atoms): 813 s on 60 vCPUs (AMD EPYC)."]}